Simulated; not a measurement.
{"formula": "SrMgOsO6", "space_group": "P312", "property": "Bader charges", "method": {"name": "r²SCAN, with Bader's analysis of the density", "program": "our DFT code", "known_error": "In our tests on over 100 crystals, our DFT code's and VASP's mean charges of an element differed by 0.01 e in the median, and by about 0.3 e at most, in perchlorates, where our DFT code's match a calculation with all the electrons."}, "notes": ["A Bader charge is not an oxidation state: in a salt it's usually smaller, and in an alloy it also counts how the atoms share the space.", "Our own script averages the atoms' charges, and gives any maximum of the density on a bond between two like atoms of a non-metal or metalloid to those atoms.", "The values leave out spin–orbit coupling.", "The remaining notes are on the crystal's structure and ground state.", "The gap in r²SCAN is typically 20 to 30% too narrow, by our tests."], "values": {"mean_charges_e": {"Sr": 1.71, "Mg": 1.76, "Os": 3.0, "O": -1.08}, "mean_basin_volumes_Å3": {"Sr": 17.7, "Mg": 4.5, "Os": 8.8, "O": 15.4}}, "structure": {"cell": {"a": 5.211, "c": 5.259}, "sites": [["Sr", "1a", 0, 0, 0], ["Mg", "1d", "1/3", "2/3", 0.5], ["Os", "1f", "2/3", "1/3", 0.5], ["O", "6l", 0.3931, 0.029, 0.7016]], "relaxed_in": "r²SCAN", "starting_structure": "a calculated one from the Alexandria database"}, "ground_state": {"method": "r²SCAN", "program": "our DFT code", "energy_above_hull_meV_per_atom": 23, "magnetic_order": "none"}, "run_times": {"this_property": ["Our DFT code, r²SCAN single point with Bader charges (9 atoms, 7×7×7 k-mesh): 26 s on 4 vCPUs (Intel Xeon)."]}}